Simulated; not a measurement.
{"formula": "SrGa2As2O7", "space_group": "R32", "property": "Raman spectrum", "method": {"name": "harmonic modes at Γ, from force constants, Born charges and Raman tensors by perturbation theory in r²SCAN, with Placzek's formula for a powder's areas at 532 nm and 300 K, off resonance", "program": "The DFT code, with our own scripts for the modes, their symmetries and their areas", "known_error": "In our tests on 40 insulators, half of 110 measured Raman lines were met within 1.4%, and nine in ten within 7%; the line of largest area was the one that is measured strongest in 8 of 10 crystals (whose spectra we took from memory), and no efficiency was set against a measured one."}, "notes": ["Strongest means of largest area. Widths aren't calculated, and a narrow line may stand taller.", "Only a few kinds of bond are examined in naming a mode's motion, so it may also stretch others.", "Stability away from Γ wasn't calculated.", "The remaining notes are on the crystal's structure and ground state.", "The gap in r²SCAN is typically 20 to 30% too narrow, by our tests."], "structure": {"cell": {"a": 5.26, "c": 24.33}, "sites": [["Sr", "3a", 0, 0, 0], ["Ga", "6c", 0, 0, 0.4275], ["As", "6c", 0, 0, 0.231], ["O", "3b", 0, 0, 0.5], ["O", "18f", 0.0209, 0.4006, 0.9353]], "relaxed_in": "r²SCAN", "starting_structure": "a calculated one from the Open Quantum Materials Database"}, "values": {"lines_allowed_by_symmetry": 16, "strongest_line_cm-1": 627, "strongest_line_percent_of_area": 30, "strongest_line_efficiency_1e-9_per_cm_per_sr": 77, "total_efficiency_1e-9_per_cm_per_sr": 260, "lines": [{"frequency_cm-1": 46, "symmetry": "E", "area_percent_of_strongest": null, "kinetic_energy_and_motion": "O 44%, As 30%, Ga 26%"}, {"frequency_cm-1": 74, "symmetry": "E", "area_percent_of_strongest": "<1", "kinetic_energy_and_motion": "O 74%, As 23%"}, {"frequency_cm-1": 117, "symmetry": "E", "area_percent_of_strongest": 22, "kinetic_energy_and_motion": "Sr 78%"}, {"frequency_cm-1": 141, "symmetry": "A1", "area_percent_of_strongest": 25, "kinetic_energy_and_motion": "As 69%, O 30%"}, {"frequency_cm-1": 190, "symmetry": "E", "area_percent_of_strongest": 2, "kinetic_energy_and_motion": "O 61%, Ga 21%, As 17%"}, {"frequency_cm-1": 211, "symmetry": "E", "area_percent_of_strongest": 13, "kinetic_energy_and_motion": "O 52%, Ga 23%, As 22%"}, {"frequency_cm-1": 269, "symmetry": "A1", "area_percent_of_strongest": 23, "kinetic_energy_and_motion": "O 88%"}, {"frequency_cm-1": 285, "symmetry": "E", "area_percent_of_strongest": 2, "kinetic_energy_and_motion": "O 47%, Ga 34%, As 19%"}, {"frequency_cm-1": 293, "symmetry": "E", "area_percent_of_strongest": 2, "kinetic_energy_and_motion": "O 53%, Ga 31%, As 16%"}, {"frequency_cm-1": 312, "symmetry": "A1", "area_percent_of_strongest": 50, "kinetic_energy_and_motion": "Ga 89%"}, {"frequency_cm-1": 536, "symmetry": "E", "area_percent_of_strongest": 33, "kinetic_energy_and_motion": "O 77%"}, {"frequency_cm-1": 551, "symmetry": "E", "area_percent_of_strongest": 6, "kinetic_energy_and_motion": "O 79%"}, {"frequency_cm-1": 627, "symmetry": "A1", "area_percent_of_strongest": 100, "kinetic_energy_and_motion": "O 81%; stretches Ga–O"}, {"frequency_cm-1": 627, "symmetry": "E", "area_percent_of_strongest": 9, "kinetic_energy_and_motion": "O 90%; stretches As–O and Ga–O"}, {"frequency_cm-1": 627, "symmetry": "E", "area_percent_of_strongest": 6, "kinetic_energy_and_motion": "O 91%; stretches As–O and Ga–O"}, {"frequency_cm-1": 772, "symmetry": "A1", "area_percent_of_strongest": 37, "kinetic_energy_and_motion": "O 92%; stretches As–O"}], "optical_modes_by_where_symmetry_allows_them": {"Raman": "5A1", "infrared": "6A2", "Raman and infrared": "11E"}, "mean_electronic_permittivity": 3.07}, "ground_state": {"method": "r²SCAN", "program": "dft", "energy_above_hull_meV_per_atom": 10, "magnetic_order": "none"}, "notes_on_the_results": {"notes": ["Its lines under 50 cm⁻¹ aren't counted among the strongest, in the shares or in the efficiencies. They lie close to the laser's own line, and their areas go nearly as the inverse square of an unsure frequency. As calculated, and in percent of the strongest line above 50 cm⁻¹, the area is 3 at 46 cm⁻¹.", "In the vibration at 627 cm⁻¹, with the largest move of an atom taken as 0.1 Å, the first-order changes of length include −0.03 to +0.09 Å for Ga–O (1.76 to 1.86 Å long, and changing most at 1.86), +0.04 Å for As–O (1.79 Å long) and −0.08 Å for Sr–O (2.59 Å long).", "For the three strongest lines above 50 cm⁻¹, the sites with at least 15% of the kinetic energy are: O2 (81%) in the A1 line at 627 cm⁻¹; Ga (89%) in the A1 line at 312 cm⁻¹; O2 (92%) in the A1 line at 772 cm⁻¹. An element's sites are numbered in the structure's order.", "Polar modes are given at their transverse frequencies, with only the Raman area that is scattered within about 15 cm⁻¹ of those. Their longitudinal and oblique waves scatter at other frequencies, up to 985 cm⁻¹, and are left out of the lines, the total and the shares."]}, "run_times": {"this_property": ["r²SCAN DFPT Γ-point phonons, permittivity and Born charges with their ground state (12 atoms, 49 k-points, further k-points of its own for the field's response): 16 s on 16 vCPUs (AMD EPYC).", "r²SCAN DFPT Raman tensors and χ⁽²⁾ with their ground state (12 atoms, 3×3×3 k-mesh, 4×4×4 k-mesh for the density and further k-points of its own for the field's response): 35 s on 16 vCPUs (AMD EPYC).", "Together these used 14 vCPU-minutes."]}}